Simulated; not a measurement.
{"series": "WF6* + H* → WF5* + HF*, on the clean faces of conductors", "what_changes": "the face", "about": "These values are gathered from the members' own records, and the series may have further members that aren't given here. A pair of members is compared in the methods that have both. The methods disagree on it if two put it in opposite orders, each by more than any stated margin, and it's otherwise too close to tell if one is within that margin. Signs are counted likewise. A percentage is null where the mean size is within the margin. Agreement between methods doesn't show that they're right.", "quantities": [{"quantity": "the reaction's energy, in eV", "methods_and_checks": ["Plane-wave PAW DFT. rev-vdW-DF2 made the structures and vibrations, from starts that learned potentials proposed, and r²SCAN+rVV10, optB88-vdW and RPBE are single points on those structures. optB88-vdW is close kin to rev-vdW-DF2, so their agreement shows little, and RPBE has no dispersion, so it binds large fragments too weakly. A star marks what is adsorbed. Each fragment is alone in its cell on a clean face, where a film that grows is crowded and rough. Energies are electronic, with no zero-point energy unless they say so. Against 9 binding energies of H, O and small molecules on Ru, Rh and Ir, derived from measurements, the mean absolute error was 0.33 eV (29% of the mean size) in rev-vdW-DF2, 0.49 (43%) in r²SCAN+rVV10, 0.33 (29%) in optB88-vdW and 0.29 (25%) in RPBE. In rev-vdW-DF2, all of them were too strong. RPBE's error is mostly that of NH₃ and two alkanes, which it binds too weakly or not at all. In rev-vdW-DF2, 7 differences between them of over 0.2 eV (0.61 on average) were 25% off, and 100% had the right sign. So rev-vdW-DF2 missed our pass mark (0.2 eV and 25%, with differences under 50% off and 85% right in sign). Trends between faces are barely tested. No measured case had a halogen, a precursor or a large ligand, or was on Mo or a compound. In all 26 whole reactions that were checked against tabulated enthalpies (of metal halides, carbonyls and RuO₄), all four methods put the way from the gaseous precursor to the film too far uphill, by a mean 1.6 to 1.9 eV a molecule (47% to 57% of the mean size). Their spread doesn't show this error, and how it's shared among the steps is unknown."], "members": [{"member": "W(110)", "note": "WF6* is taken as it lands from the gas, with no full bond from its W to the slab. A form with one may be much lower, and may be the one in which it lands on another face. ", "rev-vdW-DF2": -0.37, "r²SCAN+rVV10": -0.33, "optB88-vdW": -0.22, "RPBE": -0.05}, {"member": "tetragonal WSi₂(112)", "note": "WF6* is taken as it lands from the gas, with no full bond from its W to the slab. A form with one may be much lower, and may be the one in which it lands on another face.", "rev-vdW-DF2": 0.81, "r²SCAN+rVV10": 1.06, "optB88-vdW": 0.93, "RPBE": 0.95}]}, {"quantity": "the barrier, as the rise from the reactants to the highest of them, the top and the products, in eV"}]}